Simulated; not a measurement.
{"formula": "CdZn4Te5", "space_group": "P3m1", "property": "Seebeck coefficient against doping and temperature", "of": {"carriers": "electrons"}, "method": {"name": "Boltzmann equation at a constant relaxation time, on HSE06's bands with spin–orbit coupling, as our own script fitted them to its levels and r²SCAN's", "program": "The DFT code and BoltzTraP2 26.3.1", "known_error": "In our only tests with gaps over 1 eV in r²SCAN, on three oxides and TiCoSb, whose gaps reach 2.2 eV, it fell short of all 14 measured coefficients, typically by a third. Our checks add no k-points between the lines that a note describes, so a value can occasionally be off by several times what they show, above all where many bands cross near an edge, as in a supercell."}, "notes": ["Each mass is that of one parabolic band with as many electrons and the same conductivity or Seebeck coefficient.", "The values without an axis are for grains of all orientations side by side.", "While one sign of carrier conducts, the coefficient depends on how the relaxation time changes with energy, and not on its length. The second set of values has scattering in proportion to the density of states, which in doped crystals missed measurements by more, nearly always falling short, and sometimes had the wrong sign.", "Doping only moves the Fermi level in the static crystal's bands, which is crude at 10²¹ per cm³. Phonon drag and polarons are left out, and whether the crystal can be so doped or so heated isn't calculated.", "The remaining notes are on the crystal's structure and ground state.", "The gap in r²SCAN+rVV10 is typically 20 to 30% too narrow, by our tests.", "With spin–orbit coupling a gap in r²SCAN+rVV10 is usually too narrow, so it needn't be nearer the real one than the gap without."], "caution": "The crystal's structure or ground state is in some doubt; see the notes after the results.", "structure": {"cell": {"a": 4.34, "c": 35.983}, "sites": [["Cd", "1a", 0, 0, 0], ["Cd", "1a", 0, 0, 0.2073], ["Zn", "1a", 0, 0, 0.4069], ["Zn", "1a", 0, 0, 0.602], ["Zn", "1a", 0, 0, 0.7971], ["Zn", "1b", "1/3", "2/3", 0.1017], ["Zn", "1b", "1/3", "2/3", 0.3093], ["Zn", "1b", "1/3", "2/3", 0.5044], ["Zn", "1b", "1/3", "2/3", 0.6995], ["Zn", "1b", "1/3", "2/3", 0.8944], ["Te", "1a", 0, 0, 0.0779], ["Te", "1a", 0, 0, 0.2852], ["Te", "1a", 0, 0, 0.4802], ["Te", "1a", 0, 0, 0.6754], ["Te", "1a", 0, 0, 0.8705], ["Te", "1b", "1/3", "2/3", 0.1748], ["Te", "1b", "1/3", "2/3", 0.3827], ["Te", "1b", "1/3", "2/3", 0.5778], ["Te", "1b", "1/3", "2/3", 0.7729], ["Te", "1b", "1/3", "2/3", 0.9675]], "relaxed_in": "r²SCAN+rVV10", "starting_structure": "a calculated one from the Alexandria database"}, "values": {"net_doping_per_cm3": [1e+18, 1e+19, 1e+20, 1e+21], "seebeck_coefficient_microvolt_per_K": {"300 K": [-227, -76, -38, null], "600 K": [-322, -150, -76, null], "900 K": [-398, -219, -124, null]}, "seebeck_coefficient_with_scattering_by_density_of_states_microvolt_per_K": {"300 K": [-179, -33, -7, null], "600 K": [-256, -80, -13, null], "900 K": [-312, -126, -19, null]}, "seebeck_coefficient_by_axis_microvolt_per_K": {"a": {"300 K": [-231, -87, -38, null], "600 K": [-337, -167, -78, null], "900 K": [-418, -238, -128, null]}, "c": {"300 K": [-220, -50, -32, null], "600 K": [-286, -96, null, null], "900 K": [-335, -146, null, null]}}, "conductivity_over_relaxation_time_1e18_per_ohm_m_s": {"300 K": [0.21, 1.8, 10, null], "600 K": [0.18, 1.6, 10, null], "900 K": [0.15, 1.4, 9.6, null]}, "conductivity_over_relaxation_time_by_axis_1e18_per_ohm_m_s": {"a": {"300 K": [0.21, 1.9, 14, null], "600 K": [0.19, 1.8, 14, null], "900 K": [0.17, 1.6, 13, null]}, "c": {"300 K": [0.22, 1.6, 1.9, null], "600 K": [0.16, 1.2, 2.3, null], "900 K": [0.11, 0.83, 2.4, null]}}, "undoped_seebeck_coefficient_microvolt_per_K": {"900 K": -540}, "undoped_seebeck_coefficient_with_scattering_by_density_of_states_microvolt_per_K": {"900 K": -795}, "undoped_seebeck_coefficient_by_axis_microvolt_per_K": {"a": {"900 K": -449}, "c": {"900 K": -933}}, "undoped_conductivity_over_relaxation_time_1e18_per_ohm_m_s": {"900 K": 0.00014}, "undoped_conductivity_over_relaxation_time_by_axis_1e18_per_ohm_m_s": {"a": {"900 K": 0.00016}, "c": {"900 K": 7.7e-05}}, "undoped_carriers_of_each_sign_per_cm3": {"900 K": 690000000000000.0}, "fermi_level_above_the_conduction_band_bottom_eV": {"300 K": [0.01, 0.12, 0.39, null], "600 K": [-0.06, 0.09, 0.37, null], "900 K": [-0.16, 0.05, 0.34, null]}, "conductivity_mass_in_electron_masses": {"300 K": [0.13, 0.16, 0.27, null], "600 K": [0.16, 0.18, 0.28, null], "900 K": [0.19, 0.21, 0.29, null]}, "seebeck_mass_in_electron_masses": {"300 K": [0.12, 0.12, 0.27, null], "600 K": [0.13, 0.14, 0.28, null], "900 K": [0.16, 0.18, 0.34, null]}, "highest_power_factor_over_relaxation_time_1e10_W_per_m_K2_s": {"300 K": 1.6, "600 K": 9.4, "900 K": 29}, "doping_at_that_power_factor_per_cm3": {"300 K": 1e+20, "600 K": 2e+20, "900 K": 3e+20}, "seebeck_coefficient_at_that_power_factor_microvolt_per_K": {"300 K": -35, "600 K": -73, "900 K": -118}, "with_a_coefficient_of_at_least_100_microvolt_per_K": {"highest_power_factor_over_relaxation_time_1e10_W_per_m_K2_s": {"300 K": 1.3, "600 K": 4.0}, "doping_at_that_power_factor_per_cm3": {"300 K": 3e+18, "600 K": 3e+19}, "seebeck_coefficient_at_that_power_factor_microvolt_per_K": {"300 K": -142, "600 K": -100}}, "gap_of_these_bands_eV": 1.56}, "ground_state": {"method": "r²SCAN+rVV10", "program": "dft", "energy_above_hull_meV_per_atom": 18, "magnetic_order": "none"}, "notes_on_the_results": {"notes": ["The bands are r²SCAN's, corrected by a fit to HSE06's own levels at 34 k-points. Near the edges the fit misses a point that is left out of it by about 2 meV, on average.", "The bands have a gap of 1.56 eV, against a gap of 1.18 eV in r²SCAN with spin–orbit coupling.", "The sums count the calculated bands' states within 1.2 eV of the band edges, with BoltzTraP2's limit on the Fermi function's argument (fd._FD_XMAX) set to 60. For the second set, our script finds the mean squared velocity at each energy in bins of 0.005 meV, on up to eight randomly shifted k-meshes.", "BoltzTraP2 interpolated the bands from 262 k-points that symmetry leaves distinct, and misses further points near the edges by about 1 meV. The crystal's lattice planes lie up to 36.0 Å apart, so each k-point near a band edge was put on a line of 16 across the zone, at right angles to those planes. As a check, the sums were repeated with lines of half as many, and with a Fourier series that is smoother from one line to the next, each time with other random shifts. That changes the given tables of Seebeck coefficients and conductivities by 5% or less, with a coefficient's size taken as at least 86 μV/K and at most 500. Any that it changes by over 5%, or doesn't give, is null, as is an axis's coefficient wherever its conductivity is. So is any mass or power factor that rests on one, or itself changes by over 10%, or whose best doping isn't settled.", "The undoped values hang on the gap, and the coefficient above all on the assumption that electrons and holes have the same relaxation time. At 900 K they hold only for a perfect crystal, since a real one's defects can outnumber so few carriers. At 300 and 600 K so few carriers cross the gap that they aren't given.", "A Seebeck coefficient is also null where the Fermi level would lie over 0.5 eV beyond the gap, which wasn't calculated.", "The highest power factor is sought among the dopings of 10¹⁷ to 10²¹ per cm³ that give the coefficient the carriers' own sign, and leave the Fermi level within 0.5 eV of the gap. At 600 and 900 K it is still rising at one of those limits. At 300 and 600 K its coefficient is under 100 μV/K in size, so the carriers' own conduction of heat would leave a poor thermoelectric.", "The remaining notes are on the crystal's structure and ground state.", "The ground state's band edges weren't searched for again with spin–orbit coupling, so its gap with that may be too wide."]}, "run_times": {"this_property": ["r²SCAN single point, 2 runs (20 atoms): 44 s (144 k-points) and 70 s (27 k-points) on 4 vCPUs (Intel Xeon).", "r²SCAN single point with band energies, 2 runs (20 atoms, 27 k-points): 14 s (bands at 6 k-points) and 49 s (bands at 26 k-points) on 4 vCPUs.", "r²SCAN+SOC single point with band energies, 9 runs (20 atoms, 27 k-points): from 25 s (bands at 4 k-points) to 12 min (bands at 46 k-points) on 16 vCPUs, summing to 31 min.", "Gaussian-process model of a hybrid's correction to the bands, 3 runs: 1 to 2 s each on 4 vCPUs (AMD EPYC), summing to 5 s.", "HSE06+SOC single point with band energies, 5 runs (20 atoms, 16 k-points, bands at 6 k-points, light settings): 10 to 20 min each on 16 vCPUs (AMD EPYC), summing to 84 min.", "BoltzTraP2, band interpolation and Boltzmann transport, 3 runs (20 atoms, 44 bands): from 42 s (138 irreducible k-points) to 3.6 min (262 irreducible k-points) on 4 vCPUs (AMD EPYC), summing to 7.2 min.", "Together these used 31 vCPU-hours."]}}